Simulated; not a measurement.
{"formula": "Cs3CrBr6", "space_group": "P2_1/c", "property": "electric field gradients and quadrupole couplings", "method": {"name": "r²SCAN+U+rVV10 (U = 1 eV on Cr)", "program": "dft", "known_error": "In our tests on 74 crystals, none a known magnet or with a U, 83 quadrupole couplings lay typically 10% from the measured ones, but small ones can be far off, and in four salts with nearly degenerate d orbitals Fe's Mössbauer splittings were mostly 1.6 to 3 times too large."}, "notes": ["The gradients are for atoms at rest. Vzz is the tensor's principal value of largest size. A coupling is the size of eQVzz/h, for the isotope's tabulated quadrupole moment Q (Stone, IAEA, INDC(NDS)-0833, 2021). A site's number counts its element's sites in the structure's order.", "The gradients are those of the magnetic state, whose order, uneven filling of the orbitals or slight distortion can give a site a gradient or an asymmetry that the structure's symmetry forbids. Where it makes a site's atoms differ, the largest is given. An NQR line leaves out the hyperfine field of that order, which would split it.", "The remaining notes are on the crystal's structure and ground state.", "In our tests on five chlorides and bromides, the gap in r²SCAN with a U was up to 1.5 eV too narrow.", "r²SCAN+U+rVV10 can choose the wrong magnetic order, or give one to a crystal that really has none."], "caution": "Some of these results are doubtful; see the notes after them.", "values": {"sites": {"Cs1": {"Vzz_1e21_V_per_m2": -2.63, "asymmetry": 0.85, "isotope": "133Cs", "quadrupole_coupling_size_MHz": 0.218, "highest_NQR_line_MHz": 0.043}, "Cs2": {"Vzz_1e21_V_per_m2": -4.18, "asymmetry": 0.25, "isotope": "133Cs", "quadrupole_coupling_size_MHz": 0.347, "highest_NQR_line_MHz": 0.074}, "Cr": {"Vzz_1e21_V_per_m2": 0.3, "asymmetry": 0.58, "isotope": "53Cr", "quadrupole_coupling_size_MHz": 1.08, "highest_NQR_line_MHz": 0.569}, "Br1": {"Vzz_1e21_V_per_m2": 25.1, "asymmetry": 0.08, "Vzz_axis": "towards a neighbouring Cr", "isotope": "79Br", "quadrupole_coupling_size_MHz": 188, "highest_NQR_line_MHz": 93.8}, "Br2": {"Vzz_1e21_V_per_m2": 25.4, "asymmetry": 0.1, "Vzz_axis": "towards a neighbouring Cr", "isotope": "79Br", "quadrupole_coupling_size_MHz": 190, "highest_NQR_line_MHz": 95.0}, "Br3": {"Vzz_1e21_V_per_m2": 25.7, "asymmetry": 0.14, "Vzz_axis": "towards a neighbouring Cr", "isotope": "79Br", "quadrupole_coupling_size_MHz": 192, "highest_NQR_line_MHz": 96.1}}}, "structure": {"cell": {"a": 7.781, "b": 8.489, "c": 14.015, "beta": 123.82}, "sites": [["Cs", "2a", 0, 0, 0], ["Cs", "4e", 0.2817, 0.0691, 0.7542], ["Cr", "2d", 0.5, 0, 0.5], ["Br", "4e", 0.2217, 0.0164, 0.2882], ["Br", "4e", 0.2548, 0.6525, 0.0301], ["Br", "4e", 0.3816, 0.2423, 0.0362]], "relaxed_in": "r²SCAN+U+rVV10 (U = 1 eV on Cr)", "starting_structure": "a calculated one from the Alexandria database"}, "ground_state": {"method": "r²SCAN+U+rVV10", "program": "dft", "energy_above_hull_meV_per_atom": 56, "magnetic_order": "antiferromagnetic", "kind_of_order_is_decided_in_this_method": false}, "notes_on_the_results": {"notes": ["By Löwdin's projections, Br1's p orbital along the axis of Vzz holds 1.66 electrons, and the two across it 1.87 each on average; Br2's p orbital along the axis of Vzz holds 1.66 electrons, and the two across it 1.87 each on average; Br3's p orbital along the axis of Vzz holds 1.66 electrons, and the two across it 1.88 each on average. These counts move charge from anions to cations, so they compare only between sites with like neighbours, and to about 0.03 electron. In our tests such counts followed large changes of a gradient, but not always those of about 10%.", "Where the asymmetry is near 1, Vzz's sign and axis say little.", "The remaining notes are on the crystal's structure and ground state.", "The magnetic order is undecided, since the lowest states are too close to rank with confidence. The spins lie 7.8 Å or more apart and hardly couple, so they would be paramagnetic at all but the lowest temperatures."]}, "run_times": {"this_property": ["r²SCAN+U+rVV10 single point with electric field gradients (20 atoms, 60 k-points, spin-polarised): 2.2 min on 16 vCPUs (Intel Xeon).", "r²SCAN+U+rVV10 single point (20 atoms, 60 k-points, spin-polarised): 2.0 min on 16 vCPUs (AMD EPYC).", "Together these used 66 vCPU-minutes."]}}